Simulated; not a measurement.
{"formula": "LaRhPtSn2", "space_group": "P4/nmm", "property": "electric field gradients and quadrupole couplings", "method": {"name": "r²SCAN", "program": "dft", "known_error": "These runs use's own PAW data, which differ from the ground state's."}, "notes": ["The gradients are for atoms at rest. Vzz is the tensor's principal value of largest size. A coupling is the size of eQVzz/h, for the isotope's tabulated quadrupole moment Q (Stone, IAEA, INDC(NDS)-0833, 2021). A site's number counts its element's sites in the structure's order.", "Spin–orbit coupling is left out, which can move the gradients at and beside Pt and Sn. In our tests it moved some heavy elements' by next to nothing, and Bi's in Bi₂Se₃ by over half.", "We haven't compared a gradient at Pt with measurement, so the known error doesn't cover it."], "caution": "Some of these results are doubtful; see the notes after them.", "structure": {"origin_choice": 2, "cell": {"a": 4.514, "c": 10.904}, "sites": [["La", "2c", 0.25, 0.25, 0.2461], ["Rh", "2a", 0.75, 0.25, 0], ["Pt", "2c", 0.25, 0.25, 0.6343], ["Sn", "2b", 0.75, 0.25, 0.5], ["Sn", "2c", 0.25, 0.25, 0.876]], "relaxed_in": "r²SCAN", "starting_structure": "a calculated one from the Open Quantum Materials Database"}, "values": {"sites": {"La": {"Vzz_1e21_V_per_m2": 4.23, "asymmetry": 0.0, "isotope": "139La", "quadrupole_coupling_size_MHz": 21.1, "highest_NQR_line_MHz": 4.52}, "Rh": {"Vzz_1e21_V_per_m2": -1.77, "asymmetry": 0.0}, "Pt": {"Vzz_1e21_V_per_m2": -1.52, "asymmetry": 0.0, "Vzz_axis": "along c (towards a neighbouring Sn)"}, "Sn1": {"Vzz_1e21_V_per_m2": -11.7, "asymmetry": 0.0}, "Sn2": {"Vzz_1e21_V_per_m2": -2.97, "asymmetry": 0.0}}}, "ground_state": {"method": "r²SCAN", "program": "dft", "energy_above_hull_meV_per_atom": 0, "magnetic_order": "none"}, "notes_on_the_results": {"notes": ["At Pt, a coarser mesh of k-points changes the gradient by 15%.", "By Löwdin's projections in the DFT code, Pt's d orbitals hold 9.06 electrons, and dxy + dx²−y² − (dxz + dyz)/2 − dz² is −0.05, with z along the axis of Vzz. These counts move charge from anions to cations, so they compare only between sites with like neighbours, and to about 0.03 electron. A positive imbalance makes Vzz more positive, but uneven p orbitals, which aren't counted, often outweigh it.", "The gradient at Pt is what is left of large parts that cancel.", "At La, Rh, Sn1 and Sn2, a coarser mesh of k-points may change the gradient by up to a quarter, or by 0.04 × 10²¹ V/m² where it is small.", "The remaining notes are on the crystal's structure and ground state.", "The crystal's relaxation began in space group P2_1/m with 10 atoms in the primitive cell, and ended within 0.03 Å of the higher symmetry of space group P4/nmm."]}, "run_times": {"this_property": ["r²SCAN single point with electric field gradients (10 atoms, 1,690 k-points): 3.0 min on 4 vCPUs (Intel Xeon).", "r²SCAN single point with electric field gradients on a coarser k-mesh as a check (10 atoms, 840 k-points): 60 s on 4 vCPUs (Intel Xeon).", "r²SCAN single point (10 atoms, 384 k-points): 43 s on 4 vCPUs (AMD EPYC).", "Together these used 19 vCPU-minutes."]}}